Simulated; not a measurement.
{"material": "amorphous SiO₂/largely crystalline HfO₂ with an oxide layer of Ac", "family": "dipole layers between amorphous silica and largely crystalline hafnia", "design": {"dopant": "Ac", "codopant": null, "share": 50}, "added_cations_1e14_per_cm2": {"Ac": 7.26}, "method": "Learned potentials made this structure. NEP89 quenched the two films, and PET-MAD relaxed them, and then, with every mass set to 25 u, melted the middle of the stack at 5000 K, held it at 3200 K for 4.5 ps, cooled it to 1400 K in 9 ps and then to 100 K, and relaxed it. r²SCAN at 500 eV (PAW, Γ point, dipole correction) then relaxed it for up to 12 steps, towards 0.12 eV/Å. Atoms tagged 0 stayed where the potentials put them, and those tagged 2 moved as one body. The undoped stacks' and crystalline oxides' values were calculated beforehand in the DFT code, with the same PAW files. A threshold shift is the vacuum step of a blank, which is the same stack with a layer of HfO₂, less this stack's.", "check_against_measurements": "This method missed its check: for six elements, differences between mean shifts were 0.32 V off, where 0.25 was allowed and predicting no change gives 0.44. That supports a large change's direction, and not its size. The other quantities are unchecked. No measured shift was compared for Ac.", "limits": "There is no silicon channel, gate metal or fixed charge, and the layer was put at the interface by hand. The potentials have no explicit long-range electrostatics. PET-MAD's energies favour large dipoles more than r²SCAN's do, so it probably exaggerates differences between layers. The slab's free faces can set its gap. The melt's height is fixed by an assumed volume for each oxide, which the added thickness mostly repeats.", "note": "This is one small glass. Its step scatters from glass to glass by 0.6 to 1.2 V, depending on the layer, so only the mean of many is a prediction. A state's shares are as the DFT code divides it among the atoms, and another division would give other shares.", "zero_of_the_shifts": "The blank only adds HfO₂ to HfO₂, which should shift nothing, yet its vacuum step lies 0.26 ± 0.05 V from that of the stack with no layer, for an unknown cause. So the zero of these shifts is unsure by about that much, and those from the blank were mostly more negative than the measured ones.", "threshold_shift_of_all_cells_V": {"mean": -0.705, "standard_error": 0.076, "cells": 128, "mean_from_the_stack_with_no_layer": -0.44}, "r2SCAN": {"vacuum_step_hafnia_less_silica_eV": -1.532, "slab_gap_eV": 3.218, "highest_filled_state_shares": {"O": 0.95, "Si": 0.03, "Hf": 0.0, "Ac": 0.02}, "lowest_empty_state_shares": {"O": 0.44, "Si": 0.0, "Hf": 0.56, "Ac": 0.0}, "threshold_shift_V": -0.145, "largest_force_left_eV_per_angstrom": 0.095, "dopants": {"Ac": {"effective_coordination_number": 6.08, "oxygen_bond_angstrom": 2.555, "share_of_its_oxygens_on_Si": 0.35, "share_of_its_oxygens_on_Hf": 0.68}}, "Si_O_Si_bridges": 43, "oxygens_on_one_Si": 10, "O_O_bonds": 0}, "structure_from_the_learned_potentials": {"cell_angstrom": [10.5, 10.5, 30.0], "elements": "O O O O Si O O Si Si Si O O Si O O O O Si Si O O O O O Si Si O Si O O O O O Si Si Si O Si Si Si Si O O O O O O Si O O O O O O O O O O Si Si Si O O Si O O Si O O O Si O O O Hf O O Hf O O O Hf O O Hf O Hf Hf O O O O Hf Hf Hf O O O Hf Hf O O O O O O O Hf Hf Hf Hf O O Hf Hf O O O O Hf O O Hf Hf O Hf O Hf O O O Hf O O O O O O Hf O O O O O Ac Ac O O Ac O Ac Ac Ac O Ac O O O O O O Ac O O", "tags": "01001011111001110110111010011010100000000111001001101010000100000110111021211212122221222112111221122222221111111222111112112112121212122222121111111111111111111111", "positions_angstrom": [[6.782, 2.084, 7.542], [8.689, 5.963, 10.253], [2.41, 1.189, 8.34], [6.141, 0.869, 5.302], [0.29, 7.367, 11.728], [6.708, 7.78, 6.571], [4.199, 6.818, 12.535], [0.232, 0.626, 11.458], [10.11, 5.233, 9.831], [7.111, 9.198, 12.519], [6.62, 5.488, 12.488], [4.824, 8.987, 5.423], [7.979, 6.825, 6.989], [4.335, 1.891, 11.865], [4.948, 5.743, 10.201], [0.67, 6.02, 10.82], [10.348, 5.186, 8.224], [2.593, 0.273, 9.663], [8.561, 7.598, 10.004], [9.706, 1.882, 7.945], [1.66, 0.992, 10.754], [0.342, 6.17, 15.062], [7.504, 8.363, 11.066], [5.014, 4.557, 7.739], [5.193, 0.801, 11.033], [10.426, 5.354, 6.609], [1.465, 5.712, 6.157], [0.364, 3.474, 11.924], [2.123, 9.266, 9.376], [2.702, 5.34, 8.435], [10.236, 3.723, 10.444], [10.083, 3.88, 6.052], [10.358, 4.421, 13.085], [9.359, 0.531, 8.779], [7.016, 2.098, 5.929], [4.957, 0.007, 6.031], [5.346, 5.989, 5.481], [6.513, 0.741, 8.399], [1.21, 9.049, 8.063], [5.143, 7.518, 6.09], [9.977, 2.309, 6.398], [10.0, 8.211, 10.551], [8.196, 9.858, 13.52], [9.688, 7.246, 12.983], [9.336, 6.486, 6.113], [7.905, 10.429, 8.418], [4.022, 10.422, 10.339], [2.366, 6.455, 7.308], [0.948, 1.643, 6.063], [6.004, 10.368, 12.033], [6.134, 1.326, 9.856], [7.331, 5.355, 7.178], [0.456, 10.02, 12.555], [8.602, 1.874, 5.589], [3.72, 3.526, 9.896], [1.222, 7.476, 7.853], [6.362, 3.542, 5.529], [3.753, 7.246, 6.954], [2.174, 0.802, 6.743], [5.151, 5.711, 11.883], [5.979, 4.816, 6.459], [10.334, 9.829, 8.338], [5.356, 10.391, 7.628], [4.13, 4.898, 9.056], [1.809, 9.721, 6.715], [1.649, 7.591, 12.544], [3.552, 3.264, 11.477], [3.577, 0.885, 5.923], [9.529, 0.668, 10.373], [4.297, 4.355, 12.392], [10.005, 7.455, 14.621], [8.545, 7.534, 8.309], [7.58, 5.604, 22.871], [9.421, 3.968, 20.358], [2.328, 6.723, 23.168], [2.529, 6.494, 21.008], [2.061, 10.268, 17.272], [9.33, 1.472, 23.169], [4.193, 8.495, 18.435], [7.578, 8.13, 22.679], [9.189, 7.122, 21.06], [4.078, 4.14, 24.268], [4.07, 2.883, 22.685], [5.828, 8.096, 24.631], [2.328, 1.474, 23.169], [2.732, 9.218, 20.559], [5.83, 6.722, 23.163], [4.077, 9.389, 24.266], [2.331, 5.289, 24.698], [5.611, 6.819, 16.572], [2.943, 5.124, 16.55], [0.575, 8.13, 22.682], [7.372, 8.064, 20.541], [3.248, 0.951, 16.27], [0.476, 2.659, 20.393], [5.831, 5.288, 24.691], [0.576, 2.88, 22.686], [1.549, 7.353, 17.891], [4.12, 7.721, 20.335], [5.829, 1.472, 23.168], [9.329, 2.845, 24.639], [2.326, 8.097, 24.637], [5.828, 0.036, 24.694], [2.329, 0.038, 24.695], [4.078, 0.357, 22.875], [7.578, 2.88, 22.683], [6.469, 4.293, 19.633], [1.062, 9.839, 21.019], [7.587, 2.955, 20.503], [2.019, 3.639, 17.458], [6.423, 5.749, 18.096], [1.858, 3.952, 19.677], [4.395, 5.954, 18.848], [0.578, 9.385, 24.266], [7.579, 9.384, 24.264], [9.329, 0.035, 24.696], [0.062, 1.985, 18.535], [5.568, 9.116, 20.69], [5.82, 6.657, 21.05], [9.1, 0.404, 18.88], [0.071, 9.44, 19.34], [7.579, 0.355, 22.877], [3.591, 7.048, 17.088], [9.097, 3.343, 17.356], [9.328, 8.093, 24.634], [0.657, 8.997, 17.267], [9.168, 2.728, 15.549], [7.58, 4.138, 24.264], [5.904, 1.868, 20.945], [9.327, 5.287, 24.693], [3.522, 2.31, 17.973], [0.579, 4.137, 24.27], [1.887, 1.228, 20.99], [5.827, 2.848, 24.636], [7.602, 9.784, 19.407], [0.579, 0.354, 22.876], [0.58, 5.602, 22.877], [2.327, 2.847, 24.641], [9.33, 6.721, 23.164], [4.07, 8.132, 22.681], [9.424, 1.265, 20.941], [4.077, 5.606, 22.876], [1.754, 2.455, 15.92], [9.395, 10.168, 17.047], [5.058, 0.28, 19.143], [3.456, 9.019, 13.157], [7.6, 7.096, 18.777], [7.893, 2.073, 18.648], [6.825, 8.887, 15.745], [7.635, 4.638, 16.946], [2.355, 5.579, 14.027], [0.375, 6.1, 19.717], [8.264, 5.032, 14.108], [3.198, 7.656, 15.231], [4.154, 4.23, 20.549], [8.505, 7.248, 15.238], [0.226, 8.783, 15.243], [5.077, 0.161, 16.553], [2.014, 3.442, 12.001], [2.649, 0.329, 14.515], [10.391, 1.97, 12.371], [10.49, 0.777, 14.633], [0.144, 4.547, 17.661], [6.102, 8.426, 13.564]]}, "structure_after_r2SCAN": {"cell_angstrom": [10.5, 10.5, 30.0], "elements": "O O O O Si O O Si Si Si O O Si O O O O Si Si O O O O O Si Si O Si O O O O O Si Si Si O Si Si Si Si O O O O O O Si O O O O O O O O O O Si Si Si O O Si O O Si O O O Si O O O Hf O O Hf O O O Hf O O Hf O Hf Hf O O O O Hf Hf Hf O O O Hf Hf O O O O O O O Hf Hf Hf Hf O O Hf Hf O O O O Hf O O Hf Hf O Hf O Hf O O O Hf O O O O O O Hf O O O O O Ac Ac O O Ac O Ac Ac Ac O Ac O O O O O O Ac O O", "tags": "01001011111001110110111010011010100000000111001001101010000100000110111021211212122221222112111221122222221111111222111112112112121212122222121111111111111111111111", "positions_angstrom": [[6.782, 2.084, 7.542], [8.691, 5.936, 10.227], [2.41, 1.189, 8.34], [6.141, 0.869, 5.302], [0.324, 7.402, 11.631], [6.708, 7.78, 6.571], [4.218, 6.77, 12.481], [0.224, 0.592, 11.398], [10.114, 5.215, 9.824], [7.135, 9.175, 12.47], [6.66, 5.455, 12.36], [4.824, 8.987, 5.423], [7.979, 6.825, 6.989], [4.358, 1.864, 11.847], [4.947, 5.764, 10.154], [0.692, 6.018, 10.754], [10.348, 5.186, 8.224], [2.614, 0.258, 9.648], [8.57, 7.568, 9.988], [9.706, 1.882, 7.945], [1.658, 0.962, 10.716], [0.268, 6.086, 14.944], [7.52, 8.353, 11.012], [5.014, 4.557, 7.739], [5.218, 0.792, 11.007], [10.426, 5.354, 6.609], [1.465, 5.712, 6.157], [0.401, 3.423, 11.85], [2.156, 9.253, 9.346], [2.702, 5.34, 8.435], [10.262, 3.689, 10.378], [10.083, 3.88, 6.052], [10.424, 4.408, 12.977], [9.359, 0.531, 8.779], [7.016, 2.098, 5.929], [4.957, 0.007, 6.031], [5.346, 5.989, 5.481], [6.513, 0.741, 8.399], [1.21, 9.049, 8.063], [5.143, 7.518, 6.09], [9.977, 2.309, 6.398], [10.02, 8.195, 10.435], [8.202, 9.87, 13.46], [9.718, 7.242, 12.857], [9.336, 6.486, 6.113], [7.905, 10.429, 8.418], [4.052, 10.423, 10.294], [2.366, 6.455, 7.308], [0.948, 1.643, 6.063], [6.048, 10.356, 11.967], [6.142, 1.353, 9.837], [7.331, 5.355, 7.178], [0.375, 9.915, 12.408], [8.602, 1.874, 5.589], [3.769, 3.493, 9.848], [1.222, 7.476, 7.853], [6.362, 3.542, 5.529], [3.753, 7.246, 6.954], [2.174, 0.802, 6.743], [5.182, 5.692, 11.83], [5.979, 4.816, 6.459], [10.334, 9.829, 8.338], [5.356, 10.391, 7.628], [4.13, 4.898, 9.056], [1.809, 9.721, 6.715], [1.71, 7.615, 12.373], [3.592, 3.232, 11.427], [3.577, 0.885, 5.923], [9.493, 0.699, 10.356], [4.338, 4.322, 12.329], [9.975, 7.388, 14.499], [8.545, 7.534, 8.309], [7.368, 5.452, 22.538], [9.205, 3.812, 20.029], [2.116, 6.571, 22.834], [2.322, 6.368, 20.702], [1.933, 10.286, 17.037], [9.118, 1.319, 22.835], [4.057, 8.402, 18.174], [7.366, 7.978, 22.345], [8.972, 6.989, 20.764], [3.866, 3.987, 23.934], [3.858, 2.73, 22.351], [5.616, 7.943, 24.297], [2.116, 1.322, 22.836], [2.559, 9.108, 20.251], [5.618, 6.569, 22.829], [3.865, 9.236, 23.932], [2.119, 5.137, 24.364], [5.494, 6.734, 16.33], [2.852, 5.068, 16.25], [0.363, 7.977, 22.348], [7.157, 7.913, 20.21], [3.14, 0.967, 16.013], [0.271, 2.521, 20.055], [5.619, 5.135, 24.358], [0.364, 2.728, 22.353], [1.467, 7.295, 17.671], [3.931, 7.572, 20.031], [5.617, 1.32, 22.834], [9.117, 2.692, 24.306], [2.114, 7.944, 24.304], [5.616, -0.116, 24.361], [2.117, -0.114, 24.362], [3.866, 0.205, 22.542], [7.366, 2.727, 22.35], [6.287, 4.141, 19.322], [0.885, 9.687, 20.71], [7.386, 2.798, 20.17], [1.873, 3.629, 17.148], [6.252, 5.608, 17.797], [1.609, 3.851, 19.392], [4.239, 5.843, 18.573], [0.366, 9.233, 23.933], [7.367, 9.232, 23.931], [9.117, -0.118, 24.362], [-0.173, 1.823, 18.235], [5.384, 8.961, 20.433], [5.64, 6.5, 20.735], [8.871, 0.243, 18.59], [-0.131, 9.3, 19.069], [7.367, 0.203, 22.544], [3.476, 6.975, 16.81], [8.919, 3.201, 17.116], [9.116, 7.941, 24.3], [0.602, 8.937, 17.063], [9.001, 2.629, 15.312], [7.368, 3.986, 23.93], [5.696, 1.747, 20.662], [9.116, 5.135, 24.36], [3.381, 2.364, 17.757], [0.367, 3.984, 23.937], [1.674, 1.092, 20.671], [5.616, 2.695, 24.302], [7.362, 9.607, 19.024], [0.367, 0.201, 22.543], [0.369, 5.45, 22.544], [2.115, 2.694, 24.307], [9.119, 6.569, 22.831], [3.858, 7.98, 22.348], [9.197, 1.117, 20.635], [3.866, 5.454, 22.543], [1.633, 2.444, 15.648], [9.227, 10.026, 16.775], [4.802, 0.166, 18.883], [3.546, 9.014, 13.03], [7.448, 6.936, 18.471], [7.666, 1.902, 18.34], [6.811, 8.839, 15.711], [7.484, 4.513, 16.667], [2.286, 5.544, 13.766], [0.149, 5.993, 19.384], [8.282, 4.931, 14.029], [3.096, 7.675, 15.04], [3.954, 4.033, 20.168], [8.474, 7.214, 15.106], [0.234, 8.703, 15.082], [4.944, 0.154, 16.349], [2.048, 3.4, 11.896], [2.585, 0.345, 14.285], [10.426, 1.935, 12.313], [10.347, 0.65, 14.497], [-0.046, 4.426, 17.368], [6.116, 8.4, 13.473]]}, "run_times": ["melt and quench of 2 cells with the learned potential PET-MAD, 64 runs (164 atoms): 2,915 to 5,634 s each on 4 vCPUs (AMD EPYC, Intel Xeon).", "r²SCAN relaxation, 128 runs (164 atoms): 361 to 2,056 s each on 16 vCPUs (AMD EPYC, Intel Xeon).", "HSE06 single point, 4 runs (164 atoms): 862 to 1,192 s each on 16 vCPUs (AMD EPYC)."]}